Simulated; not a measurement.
{"material": "A free film of polar orthorhombic (Pca2₁) ZrO2 with (111) faces, 3 layers of cations thick, at its crystal's own lattice, with 1 × (F⁻ added on the polarisation's positive face and O replaced by F on its negative one) in the cell", "series": ["A free film of polar orthorhombic (Pca2₁) ZrO2 with (111) faces, at its crystal's own lattice, with 1 × (F⁻ added on the polarisation's positive face and O replaced by F on its negative one) in the cell. What changes is the thickness.", "A free film of polar orthorhombic (Pca2₁) ZrO2 with (111) faces, 3 layers of cations thick, at its crystal's own lattice. What changes is what cancels the polarisation's bound charge.", "A free film of a compound in the phase polar orthorhombic (Pca2₁) with (111) faces, 3 layers of cations thick, at its crystal's own lattice, with 1 × (F⁻ added on the polarisation's positive face and O replaced by F on its negative one) in the cell. What changes is the compound."], "method": "Plane-wave PAW DFT in VASP 6.6.1, with static nuclei and a 600 eV cutoff, on a neutral periodic film of Zr12O23F2 with 14 Å of vacuum and a dipole correction. It was cut from the crystal's r²SCAN+rVV10 structure (indexed on a cell of 5.273, 5.062 and 5.085 Å at 90.0°, 90.0° and 90.0°), with a face of 7.175 × 7.310 Å at 60.8°. Energies are on a 1×2 k-mesh that is shifted off Γ. Levels are on a 2×2 one with Γ, which can miss a band's edge, and so are HSE06's energies, as differences from r²SCAN+rVV10's. One-shot HSE06 is HSE06's energy and levels on r²SCAN+rVV10's orbitals, without self-consistency. There is no vibrational energy, substrate or electrode. The learned potential PET-MAD, with an electrostatic term of ours, relaxed 768 arrangements of a face on 1 cut of the crystal, with the inside held, and then 36 whole films. It also relaxed 1 start made from the forms that like films take at another thickness or strain, in a smaller cell or in a like compound. With steps from PET-MAD, r²SCAN+rVV10 relaxed 2 structures, and this is the lowest that keeps the phase. The others ended +0.19 eV from it. No larger cell was searched, and no other phase unless this film or a like one fell into it. Every atom was free, with no symmetry. The other functionals' values are single points on that structure and on its crystal's. By our own marks, a film keeps its phase if at most a twentieth of its middle layers' bonds break, as few are new, and as vectors they lie within 0.35 Å of the crystal's on average. A bond that moves by over 1.2 Å counts as broken.", "known_errors": ["We have no measured energy for this sort of ending.", "The crystals' ionisation energies in HSE06, one-shot or self-consistent, against 9 from photoemission on oxides and GaN: 7% off on average (our mark is 10%), and 3 are too large in size; the changes between them are 71% off (mark 50%), and 24 of 27 go the right way. This missed our marks.", "A search with twice the effort, from another seed, found a lower form, by over 0.02 J/m², in 3 of 34 films with an ending or moved ions that keep their phase. The largest gain was 0.09 J/m², or 8% of their mean surface energy.", "The records give the forms so found, but a film with no such start may have missed as much.", "In PBEsol, Quantum ESPRESSO's energies for each area differ from VASP's by 1.1% on average, in 82 of our bare films.", "On average over the 319 of our bare ZrO2 films that had both, one-shot HSE06 differs from self-consistent HSE06 by 0.2% in the energy for each area, +0.05 eV (+0.6%) in the ionisation energy and +0.12 eV (+2.4%) in the gap."], "thickness_at_the_crystal's_density_nm": 0.89, "r²SCAN+rVV10_phase": "Of the 53 bonds that its middle has as cut, it has broken 0, and it has made 0 new. As vectors they lie 0.08 Å from the crystal's. The coordination there is 6.7. So it keeps its phase.", "energies": {"about": "The film's energy over that of its crystal and the gases, for the area of its two faces, so it's their mean. The cell takes up 2 HF and gives off 1 H2O, as free molecules at 0 K.", "surface_energy_J_per_m2": {"r²SCAN+rVV10": 0.998, "r²SCAN": 0.784, "PBEsol": 0.776, "LDA": 0.96, "one-shot HSE06": 0.729, "HSE06": 0.727, "spread_as_percent_of_the_main_value": 27}, "the_compound's_usual_phase": "monoclinic (P2₁/c)", "the_film's_energy_over_that_phase's_crystal_and_the_gases_meV_per_cation": {"r²SCAN+rVV10": 510.0, "r²SCAN": 423.4, "PBEsol": 421.7, "LDA": 497.0, "one-shot HSE06": 409.4, "HSE06": 408.9}, "its_own_crystal's_part_of_that_meV_per_cation": {"r²SCAN+rVV10": 34.8, "r²SCAN": 50.0, "PBEsol": 52.3, "LDA": 40.1, "one-shot HSE06": 62.4, "HSE06": 62.7}, "energy_of_the_change_from_the_bare_film_eV": {"for": "each pair of charges", "r²SCAN+rVV10": -2.987, "r²SCAN": -2.901, "PBEsol": -2.606, "LDA": -2.863, "one-shot HSE06": -2.648, "HSE06": -2.65, "methods_agree_on_the_sign": "yes"}}, "r²SCAN+rVV10_stress": {"about": "The film's stress beyond its crystal's, as the mean of its two faces. It's positive where a face would shrink, and x is along the cell's first axis.", "surface_stress_N_per_m": {"xx": 4.11, "yy": 2.94, "xy": 0.18}}, "r²SCAN+rVV10_polarisation": {"the_crystal's_bound_charge_by_formal_charges": "0.91 e on each face of the cell (32 μC/cm²), positive on the bottom", "opposite_charge_of_the_moved_ions_e": 1, "cations'_mean_shift_against_the_anions_along_x_y_and_the_normal_A": {"in_the_crystal": [0.205, -0.115, -0.169], "in_the_film's_middle": [0.2, -0.105, -0.179]}, "about_that_shift": "The film's is the crystal's, plus the mean change in each middle cation's offset from the centre of the 8 anions that are its nearest in the unstrained crystal. ", "that_shift_in_the_middle_along_the_crystal's_as_percent_of_it": 100}, "levels_eV": {"the_top's_vacuum_over_the_bottom's": {"r²SCAN+rVV10": -0.32, "r²SCAN": -0.32, "PBEsol": -0.29, "LDA": -0.29, "HSE06": -0.37}, "about_the_edges": "Against the vacuum beside each face. The film's own edges are its last filled and first empty levels, wherever in the film they lie. The crystal's edges are those of the bulk, placed by the mean potential at the middle layers' cations, so they leave out surface states and confinement.", "the_film's_own_edges": {"r²SCAN+rVV10": {"top": {"ionisation_energy": 7.0, "electron_affinity": 2.77}, "bottom": {"ionisation_energy": 7.32, "electron_affinity": 3.09}, "gap": 4.23}, "one-shot HSE06": {"top": {"ionisation_energy": 7.75, "electron_affinity": 2.31}, "bottom": {"ionisation_energy": 8.07, "electron_affinity": 2.63}, "gap": 5.44}, "HSE06": {"top": {"ionisation_energy": 7.7, "electron_affinity": 2.35}, "bottom": {"ionisation_energy": 8.07, "electron_affinity": 2.72}, "gap": 5.35}}, "the_crystal's_edges": {"r²SCAN+rVV10": {"top": {"ionisation_energy": 7.27, "electron_affinity": 2.88}, "bottom": {"ionisation_energy": 7.59, "electron_affinity": 3.2}, "gap": 4.39}, "one-shot HSE06": {"top": {"ionisation_energy": 8.01, "electron_affinity": 2.41}, "bottom": {"ionisation_energy": 8.33, "electron_affinity": 2.73}, "gap": 5.6}, "HSE06": {"top": {"ionisation_energy": 7.96, "electron_affinity": 2.46}, "bottom": {"ionisation_energy": 8.33, "electron_affinity": 2.83}, "gap": 5.5}}, "change_in_the_crystal's_ionisation_energy_from_the_bare_film_as_the_faces'_mean": {"r²SCAN+rVV10": 0.12, "one-shot HSE06": 0.12, "HSE06": 0.13, "methods_agree_on_the_sign": "yes"}}, "r²SCAN+rVV10_structure": {"about": "Coordinations are Hoppe's effective ones, with their weighted bond lengths. An anion's charge is Bader's, with its hydrogens'. A face's anions are those down to 1.2 Å under its outer layer of cations.", "space_group_within_0.05_A": "P1", "its_cut_leaves_two_like_faces": false, "the_crystal": {"coordination": 6.8, "bond_A": 2.148, "bader_charge_e": 2.68, "anions": ["4 O on 3 cations at 2.12 Å, -1.33 e", "4 O on 4 cations at 2.19 Å, -1.35 e"]}, "layers_of_cations_from_the_top": {"coordination": [5.8, 6.7, 5.8], "bond_A": [2.122, 2.146, 2.129], "bader_charge_e": [2.67, 2.68, 2.67]}, "spacings_between_them_A": [2.952, 2.975], "their_changes_from_the_crystal's_percent": [-0.5, 0.3], "each_face's_anions_and_any_foreign_ones_inside": {"top": ["1 F on 2 cations at 2.19 Å, -0.79 e", "1 O on 2 cations at 2.00 Å, -1.27 e", "4 O on 3 cations at 2.16 Å, -1.33 e", "2 O on 4 cations at 2.19 Å, -1.34 e"], "bottom": ["1 F on 1 cation at 1.97 Å, -0.75 e", "1 O on 2 cations at 2.00 Å, -1.25 e", "4 O on 3 cations at 2.17 Å, -1.33 e", "2 O on 4 cations at 2.20 Å, -1.35 e"]}, "cell_A": [[7.175, 0.0, 0.0], [3.572, 6.378, 0.0], [0.0, 0.0, 22.7]], "fractional_positions": {"F": "0.5763 0.6277 0.6909; 0.4941 0.7161 0.3091", "O": "0.0597 0.3262 0.6753; 0.6274 0.2299 0.6672; 0.1176 0.6988 0.6663; 0.4659 0.0007 0.6467; 0.9893 0.0480 0.6118; 0.4516 0.5513 0.5959; 0.8289 0.6363 0.5950; 0.2540 0.3157 0.5595; 0.7170 0.0139 0.5474; 0.3086 0.9108 0.5415; 0.7955 0.3579 0.5364; 0.1213 0.7030 0.5157; 0.6508 0.7258 0.4792; 0.1127 0.2285 0.4666; 0.4988 0.3158 0.4623; 0.8953 0.0008 0.4316; 0.3543 0.7198 0.4206; 0.9749 0.5895 0.4103; 0.4493 0.0453 0.4059; 0.7721 0.3969 0.3754; 0.3121 0.4002 0.3441; 0.1032 0.0346 0.3368; 0.7743 0.9082 0.3366", "Zr": "0.2994 0.3648 0.6439; 0.3061 0.8382 0.6339; 0.7928 0.9092 0.6333; 0.7934 0.3804 0.6330; 0.9837 0.0397 0.5119; 0.9680 0.5339 0.5089; 0.4627 0.5791 0.5036; 0.4532 0.0697 0.4994; 0.6453 0.7289 0.3802; 0.1248 0.2663 0.3766; 0.6280 0.2084 0.3759; 0.1094 0.7735 0.3670"}}, "run_times": ["a crystal's r²SCAN+rVV10 relaxation in VASP, with steps from PET-MAD, 2 runs (12 atoms): 274 to 1,361 s each on 16 vCPUs (AMD EPYC).", "a search of the faces with the learned potential PET-MAD, 5 runs (36 to 37 atoms): 177 to 459 s each on 16 vCPUs (AMD EPYC, Intel Xeon).", "a film's r²SCAN+rVV10 relaxation in VASP, with steps from PET-MAD, 5 runs (36 to 37 atoms): 381 to 743 s each on 16 vCPUs (AMD EPYC, Intel Xeon).", "relaxations with the learned potential PET-MAD, 3 runs (36 to 37 atoms): 30 to 41 s each on 8 vCPUs (AMD EPYC).", "a film's single points in VASP, in r²SCAN+rVV10, r²SCAN, PBEsol and the LDA, with Bader's charges by critic2, 2 runs (36 to 37 atoms): 919 to 937 s each on 16 vCPUs (AMD EPYC, Intel Xeon).", "a film's one-shot HSE06 single point in VASP, after one in r²SCAN+rVV10, 2 runs (36 to 37 atoms): 523 to 759 s each on 16 vCPUs (AMD EPYC, Intel Xeon).", "a film's HSE06 single point in VASP, after one in r²SCAN+rVV10, 2 runs (36 to 37 atoms): 2,618 to 3,306 s each on 32 vCPUs (AMD EPYC).", "a crystal's single points in VASP, in r²SCAN+rVV10, r²SCAN, PBEsol and the LDA, with Bader's charges by critic2 (12 atoms): 209 s on 8 vCPUs (Intel Xeon).", "a crystal's one-shot HSE06 single point in VASP, after one in r²SCAN+rVV10, 3 runs (12 atoms): 171 to 297 s each on 8 vCPUs (AMD EPYC).", "a crystal's HSE06 single point in VASP, after one in r²SCAN+rVV10, 3 runs (12 atoms): 880 to 1,197 s each on 32 vCPUs (AMD EPYC, Intel Xeon).", "a crystal's single points in VASP, in r²SCAN+rVV10, r²SCAN, PBEsol and the LDA, with Bader's charges by critic2, 2 runs (12 atoms): 179 to 240 s each on 16 vCPUs (AMD EPYC).", "a molecule's r²SCAN+rVV10 relaxation in VASP, and its single points in the other functionals, 2 runs (2 to 3 atoms): 457 to 496 s each on 16 vCPUs (AMD EPYC)."]}